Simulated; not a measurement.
{"formula": "RhTh4Te2Se", "space_group": "P2/m", "property": "relaxed structure and formation energy", "method": {"name": "r²SCAN+rVV10", "program": "our DFT code"}, "notes": ["A learned potential took the relaxation's first steps, and DFT finished it. No distortion of lower symmetry was looked for, except any that an order of spins or orbitals brings, so the crystal may be unstable against one.", "The values with spin–orbit coupling rest on a further run, with no atom moved. All the others leave it out. In our tests on ThN and ThTe, the coupling raised the formation energy by 0.01 eV per atom in our DFT code, but by 0.06 and 0.03 in VASP.", "The hull is built from a list of measured and predicted phases of these elements, in the same method. Most of those were relaxed by a learned potential and then loosely by DFT, which in a few left the potential's cell as it was.", "In our tests the cohesive energies of 22 transition metals missed by 0.4 eV per atom on average, and a compound carries its elements' errors in proportion.", "In our tests the cohesive energies of Th to Cm missed by up to 1 eV per atom.", "The states at the Fermi level are averaged over about 0.1 eV.", "A label such as Th1 counts that element's sites, in the structure's order.", "The formation energy is relative to fcc Rh, fcc Th, trigonal Te and trigonal Se.", "Our list of phases has no other structure of this formula, so none was compared.", "Thorium has no stable isotope, so this crystal is radioactive."], "structure": {"cell": {"a": 7.528, "b": 4.161, "c": 7.786, "beta": 108.16}, "sites": [["Rh", "1a", 0, 0, 0], ["Th", "2m", 0.2522, 0, 0.7789], ["Th", "2n", 0.2182, 0.5, 0.2086], ["Te", "1f", 0, 0.5, 0.5], ["Te", "1g", 0.5, 0, 0.5], ["Se", "1e", 0.5, 0.5, 0]], "relaxed_in": "r²SCAN+rVV10", "before_relaxation": {"source": "a calculated one from the Alexandria database", "space_group": "P2/m", "cell": {"a": 7.538, "b": 4.175, "c": 7.802, "beta": 108}, "sites": [["Rh", "1a", 0, 0, 0], ["Th", "2m", 0.2532, 0, 0.7776], ["Th", "2n", 0.2208, 0.5, 0.2104], ["Te", "1f", 0, 0.5, 0.5], ["Te", "1g", 0.5, 0, 0.5], ["Se", "1e", 0.5, 0.5, 0]]}}, "values": {"formation_energy_eV_per_atom": -1.33, "energy_above_hull_meV_per_atom": 0, "cohesive_energy_eV_per_atom": 6.2, "band_gap_eV": 0.0, "states_at_fermi_level_per_eV_per_atom": 0.63, "unenhanced_sommerfeld_coefficient_mJ_per_K2_per_mol_of_atoms": 1.49, "density_g_per_cm3": 9.78, "volume_Å3_per_atom": 28.97, "magnetic_order": "none", "formation_energy_with_spin_orbit_eV_per_atom": -1.325, "band_gap_with_spin_orbit_eV": 0.0, "states_at_fermi_level_with_spin_orbit_per_eV_per_atom": 0.63, "dimensions_of_bonding": 3, "is_polar": false, "nearest_neighbours_Å": {"Rh–Th": 2.83, "Th–Se": 2.96, "Th–Te": 3.17}, "neighbours": {"Rh": "6 Th (4 at 2.83 and 2 at 2.93 Å) [octahedron, angles 85 to 95°]", "Th1": "1 Rh at 2.93 Å, 2 Se at 2.96 Å, 3 Te (2 at 3.17 and 1 at 3.27 Å) and 7 Th at 4.02 to 4.22 Å", "Th2": "2 Rh at 2.83 Å, 1 Se at 3.05 Å, 3 Te (1 at 3.19 and 2 at 3.31 Å) and 7 Th at 3.83 to 4.16 Å", "Te1": "6 Th (4 at 3.17 and 2 at 3.19 Å)", "Te2": "6 Th (2 at 3.27 and 4 at 3.31 Å)", "Se": "6 Th (4 at 2.96 and 2 at 3.05 Å)"}, "lowest_mixture_of_other_formulas": [{"formula": "RhTh3Te2", "space_group": "C2/m", "share_of_atoms": 0.75, "formation_energy_eV_per_atom": -1.19, "structure_is_from": "Alexandria"}, {"formula": "ThSe", "space_group": "P4/nmm", "share_of_atoms": 0.25, "formation_energy_eV_per_atom": -1.748, "structure_is_from": "our own calculations"}], "energy_above_that_mixture_meV_per_atom": 0}, "notes_on_the_results": {"notes": ["Through its 3 Te and 2 Se, Th1 shares edges with 8 Th, and corners with 9 Th (Th–Se/Te–Th 81 to 180°). Through its 3 Te and 1 Se, Th2 shares edges with 5 Th, and corners with 10 Th (Th–Se/Te–Th 78 to 180°). That count leaves out Rh.", "No lower state came from starting with parallel or opposed spins."], "on_the_method": {"known_error": "On compounds with a large volume per atom in our tests, it missed measured formation enthalpies by 0.06 eV per atom and volumes by 1.7% on average. Its competing phases and elements may have used any of our builds. Put on one zero, their energies agreed within 0.13 meV per atom in nine of ten, but about one magnetic run in fifty ended in another state."}}, "run_times": {"relaxation_and_ground_state": ["The learned potential PET-MAD, first guess at the structure, which DFT may not use (8 atoms): 12 s on 4 vCPUs (AMD EPYC).", "Our DFT code, r²SCAN+rVV10 single point, 4 runs (8 atoms): from 11 s (140 k-points, light settings) to 22 s (144 k-points, light settings) on 4 vCPUs (Intel Xeon), summing to 75 s.", "Our DFT code, r²SCAN+rVV10 single point, 9 runs: from 10 s (8 atoms, 140 k-points, spin-polarised, light settings) to 52 s (16 atoms, 72 k-points, spin-polarised, light settings) on 16 vCPUs, summing to 3.1 min.", "Our DFT code, r²SCAN+rVV10 relaxation (8 atoms, 168 k-points, 6 steps): 16 s on 16 vCPUs (Intel Xeon).", "Our DFT code, r²SCAN+rVV10 single point with band energies (8 atoms, 200 k-points, bands at 295 k-points): 36 s on 16 vCPUs (Intel Xeon).", "Our DFT code, r²SCAN+rVV10 single point with density of states (8 atoms, 80 k-points, 640-point k-mesh for the density of states): 6 s on 16 vCPUs (AMD EPYC).", "Our DFT code, r²SCAN+rVV10+SOC single point with density of states (8 atoms, 80 k-points, 640-point k-mesh for the density of states): 53 s on 16 vCPUs (Intel Xeon).", "Together these used 85 vCPU-minutes."]}}